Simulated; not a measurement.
{"material": "amorphous Ga₉Se₉₁", "nominal_atomic_percent": {"Ga": 9.0, "Se": 91.0}, "how_its_cells_were_made": "A learned potential (a NEP) cooled 6 melts of about 100 atoms (starting temperature 1200 K) at 0.7 K/ps, under 0.3 GPa, and another, PET-MAD, annealed them. VASP, in r²SCAN+rVV10 without spin, then relaxed each glass's atoms and volume at 0 K. The melts were cooled under a load, which was chosen to bring six trial glasses near their measured densities. So fast a quench leaves more disorder than a real glass has, and the composition may really crystallise or unmix.", "cell": "Number 3 of 5. One cell's values scatter about the glass's.", "atoms_in_the_cell": {"Ga": 8, "Se": 90}, "structure": {"method": "A learned potential's quench, last relaxed in r²SCAN+rVV10 by our DFT code.", "cubic_cell_side_angstrom": 14.393, "positions_angstrom": {"Ga": [[5.51, 5.89, 3.0], [2.24, 8.85, 13.58], [0.64, 8.82, 4.59], [4.57, 5.96, 13.87], [2.9, 11.78, 5.65], [2.15, 11.19, 1.98], [4.23, 8.28, 5.51], [2.42, 6.66, 2.66]], "Se": [[0.87, 13.08, 0.94], [0.22, 12.97, 8.1], [1.86, 11.77, 9.26], [9.21, 2.17, 10.86], [0.71, 13.91, 11.78], [12.34, 6.93, 10.77], [4.09, 3.96, 12.62], [12.6, 11.79, 14.16], [14.36, 2.58, 6.24], [0.06, 7.05, 11.72], [3.43, 10.65, 0.05], [9.09, 7.2, 8.97], [2.3, 6.59, 0.24], [12.2, 11.29, 10.83], [5.8, 14.2, 1.84], [7.62, 1.13, 1.16], [1.82, 3.11, 9.68], [1.06, 13.3, 5.92], [8.01, 11.89, 14.16], [6.34, 10.08, 9.38], [8.92, 7.94, 11.14], [8.94, 5.3, 3.42], [3.74, 13.16, 9.0], [4.26, 2.16, 6.45], [3.55, 4.44, 3.39], [11.72, 13.54, 10.3], [11.43, 9.31, 4.62], [12.52, 7.85, 8.57], [5.62, 11.39, 11.24], [0.85, 3.84, 11.69], [3.01, 6.51, 8.48], [14.16, 3.04, 3.96], [0.43, 9.66, 2.41], [12.34, 1.43, 6.78], [4.02, 2.68, 1.8], [6.8, 6.64, 8.39], [13.21, 2.68, 12.01], [9.14, 5.93, 12.49], [0.81, 6.46, 4.34], [7.62, 8.87, 4.46], [6.2, 0.44, 12.26], [10.29, 4.12, 4.87], [11.65, 11.62, 1.86], [9.37, 7.18, 0.06], [10.69, 3.59, 9.65], [14.02, 0.91, 13.35], [4.26, 13.81, 13.05], [8.25, 13.13, 8.84], [13.22, 9.51, 6.07], [4.35, 8.09, 3.09], [7.51, 2.04, 4.87], [2.28, 9.5, 6.28], [6.9, 10.26, 12.9], [5.39, 0.98, 4.74], [4.8, 12.24, 7.08], [6.49, 2.24, 13.74], [10.3, 1.4, 12.77], [14.01, 13.88, 2.71], [5.3, 7.44, 12.09], [10.48, 13.46, 8.3], [10.12, 13.51, 1.71], [6.45, 5.57, 0.88], [2.8, 0.48, 11.45], [3.71, 12.16, 3.48], [12.08, 5.68, 5.23], [11.84, 3.1, 1.31], [13.39, 4.71, 0.56], [11.61, 7.95, 0.02], [8.52, 10.75, 8.99], [10.88, 10.84, 12.68], [12.79, 5.73, 7.43], [7.18, 3.01, 8.51], [9.92, 3.14, 14.38], [6.17, 9.56, 6.18], [9.04, 0.28, 5.24], [12.74, 6.68, 1.64], [2.74, 2.94, 14.3], [5.33, 1.57, 8.44], [8.5, 10.98, 3.85], [3.23, 8.23, 11.41], [10.27, 11.22, 5.37], [6.42, 4.85, 9.81], [6.53, 11.94, 1.59], [12.46, 2.16, 9.04], [7.04, 5.66, 4.83], [14.38, 9.16, 12.8], [1.32, 4.92, 8.24], [10.58, 0.59, 3.48], [4.27, 6.09, 6.53], [1.05, 1.39, 2.92]]}}, "density": {"method": "The volume that VASP's r²SCAN+rVV10 gave after the learned potential's quench.", "known_error": "It was about 4% under the measured density in 32 chalcogenide glasses and films.", "g_per_cm3": 4.27}, "thermal_conductivity": {"method": "Calculated by the harmonic theory of Allen and Feldman, in r²SCAN+rVV10 without spin, by our plane-wave PAW DFT code. That relaxed the cell's atoms again at its volume, to 0.003 eV/Å, and found its force constants by perturbation theory, at 420 eV and Γ. They were interpolated to 4×4×4 wavevectors. The long-ranged forces of the Born charges are left out in this cell, where the filled and empty levels at that k-point, which may be a defect's, lie within 0.5 eV, and the levels there are smeared by 0.05 eV. A mode's diffusivity sums its couplings to the others by the heat flux, and we gave that sum's delta function a Gaussian's standard deviation of 0.34 meV, which is four spacings of the lower half of the modes. The modes have Bose–Einstein statistics, and the structure is frozen at every temperature. Anharmonicity, the long free paths of sound waves, any electrons' heat and a film's interfaces are left out.", "known_error": "It usually reads low, and it failed its check on changes. For about 35 chalcogenide glasses and films at room temperature, it gave a median of about 0.75 of the measured value, and 0.6 to 1.15 for eight in ten. Most bulk selenides read about 0.7, as did Ge₂Sb₂Te₅, the best-measured film, while one laboratory's films and two Te-rich glasses mostly read high. It followed the changes among bulk Ge–Ga–Se glasses, but among like tellurides it did worse than assuming none. Other temperatures are unchecked, and many such glasses soften or crystallise below 600 K.", "at_300_k_w_per_m_k": 0.148, "along_x_y_and_z_at_300_k_w_per_m_k": [0.15, 0.13, 0.163], "by_temperature_w_per_m_k": {"100 K": 0.137, "150 K": 0.143, "200 K": 0.146, "250 K": 0.147, "300 K": 0.148, "400 K": 0.149, "500 K": 0.149, "600 K": 0.149}}, "notes_on_the_results": {"remarks": ["One melt gave no relaxation. The relaxation stalled."]}, "run_times": ["r²SCAN+rVV10 relaxation, perturbation theory and Allen–Feldman sums in our DFT code (98 atoms): 4,577 s on 16 vCPUs (Intel Xeon)."]}